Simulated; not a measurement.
{"formula": "BaTe3O7", "space_group": "P2_1/c", "property": "elastic stiffness", "method": {"name": "r²SCAN, from the stresses under strains of about 1% with the atoms relaxed, at 0 K", "program": "dft", "known_error": "In our tests of r²SCAN on semiconductors and insulators without moments, the bulk modulus was typically 6% from the measured one (167 crystals), and the shear modulus 4%, mostly too high (57)."}, "notes": ["The constants are the independent ones, in Voigt's notation, with x along a and y in the plane of a and b.", "The first three moduli are a polycrystal's, as Hill's means of Reuss's and Voigt's bounds, and they give the sound speeds and the Debye temperature. The hydrostatic bulk modulus is a single crystal's, in the limit of zero pressure. The minimum conductivity is Cahill's estimate of what vibrations alone would carry in the same solid fully disordered, at high temperature, and isn't the crystal's.", "An elastically stable crystal can still have unstable vibrations.", "The values leave out spin–orbit coupling.", "The remaining notes are on the crystal's structure and ground state.", "The gap in r²SCAN is typically 20 to 30% too narrow, by our tests."], "structure": {"cell": {"a": 10.303, "b": 5.29, "c": 15.704, "beta": 121.15}, "sites": [["Ba", "4e", 0.0803, 0.2404, 0.3949], ["Te", "4e", 0.2356, 0.2281, 0.2079], ["Te", "4e", 0.3129, 0.7399, 0.1066], ["Te", "4e", 0.4235, 0.6952, 0.9074], ["O", "4e", 0.063, 0.2145, 0.7118], ["O", "4e", 0.1585, 0.5236, 0.0961], ["O", "4e", 0.1585, 0.0285, 0.0886], ["O", "4e", 0.2441, 0.7293, 0.4725], ["O", "4e", 0.2569, 0.6279, 0.7692], ["O", "4e", 0.3959, 0.1456, 0.4343], ["O", "4e", 0.4198, 0.1156, 0.6202]], "relaxed_in": "r²SCAN", "starting_structure": "a measured one from the Crystallography Open Database"}, "values": {"bulk_modulus_GPa": 37.8, "shear_modulus_GPa": 19.7, "young_modulus_GPa": 50.4, "poisson_ratio": 0.28, "elastically_stable": true, "elastic_constants_GPa": {"C11": 85.2, "C12": 24.8, "C13": 21.3, "C22": 77.9, "C23": 22.6, "C33": 49.6, "C44": 18.0, "C55": 19.7, "C66": 18.1, "C15": -6.9, "C25": -4.6, "C35": 4.0, "C46": -4.3}, "density_g_per_cm3": 5.73, "hydrostatic_bulk_modulus_GPa": 36.6, "bulk_modulus_bounds_GPa": [36.6, 38.9], "shear_modulus_bounds_GPa": [18.7, 20.8], "universal_anisotropy_index": 0.61, "bulk_over_shear_modulus": 1.91, "young_moduli_along_x_y_z_GPa": [69.9, 63.4, 38.4], "linear_compressibilities_along_x_y_z_per_TPa": [6.26, 6.74, 14.3], "longitudinal_sound_speed_km_per_s": 3.34, "transverse_sound_speed_km_per_s": 1.86, "mean_sound_speed_km_per_s": 2.07, "debye_temperature_K": 241, "minimum_lattice_thermal_conductivity_W_per_m_K": 0.6}, "ground_state": {"method": "r²SCAN", "program": "dft", "energy_above_hull_meV_per_atom": 0, "magnetic_order": "none"}, "run_times": {"this_property": ["r²SCAN relaxation in a fixed cell for the elastic constants, 4 runs (44 atoms, 30 k-points): from 14 s (1 step) to 82 s (9 steps) on 16 vCPUs, summing to 3.6 min.", "r²SCAN relaxation in a fixed cell for the elastic constants, 3 runs (44 atoms, 30 k-points): from 5 s (9 steps) to 6 s (10 steps) on one H100 GPU, summing to 17 s.", "r²SCAN relaxation in a fixed cell for the elastic constants, 2 runs (44 atoms, 30 k-points): 2.9 min (9 steps) and 3.3 min (10 steps) on 4 vCPUs.", "Together these used 82 vCPU-minutes and 17 s of an H100."]}}